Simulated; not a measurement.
{"formula": "MnPd2Te6", "space_group": "C2/m", "property": "relaxed structure and formation energy", "method": {"name": "r²SCAN+rVV10", "program": "dft", "known_error": "On layered crystals in our tests, it missed measured formation enthalpies by 0.08 eV per atom and volumes by 1.9% on average. Its competing phases and elements may have used any of our builds. Put on one zero, their energies agreed within 0.13 meV per atom in nine of ten, but about one magnetic run in fifty ended in another state."}, "notes": ["A learned potential took the relaxation's first steps, and DFT finished it. No distortion of lower symmetry was looked for, except any that an order of spins or orbitals brings, so the crystal may be unstable against one.", "The values with spin–orbit coupling rest on a further run, with no atom moved and the spins started along c. All the others leave it out.", "The hull is built from a list of measured and predicted phases of these elements, in the same method. Most of those were relaxed by a learned potential and then loosely by DFT, which in a few left the potential's cell as it was.", "In our tests the cohesive energies of 22 transition metals missed by 0.4 eV per atom on average, and a compound carries its elements' errors in proportion.", "The states at the Fermi level are averaged over about 0.1 eV.", "A label such as Te1 counts that element's sites, in the structure's order.", "Our list of phases has no other structure of this formula, so none was compared.", "r²SCAN+rVV10 can give a metal moments that are too large, or that the real one lacks, and can choose the wrong order."], "caution": "Some of these results are doubtful; see the notes after them.", "structure": {"cell": {"a": 12.014, "b": 3.979, "c": 11.079, "beta": 115}, "sites": [["Mn", "2a", 0, 0, 0], ["Pd", "4i", 0.3344, 0, 0.6681], ["Te", "4i", 0.0015, 0, 0.7567], ["Te", "4i", 0.3302, 0, 0.9093], ["Te", "4i", 0.3306, 0, 0.4252]], "relaxed_in": "r²SCAN+rVV10", "before_relaxation": {"source": "a calculated one from the Alexandria database", "space_group": "C2/m", "cell": {"a": 11.948, "b": 4.084, "c": 11.881, "beta": 119.51}, "sites": [["Mn", "2a", 0, 0, 0], ["Pd", "4i", 0.3316, 0, 0.669], ["Te", "4i", 0.0047, 0, 0.7787], ["Te", "4i", 0.3294, 0, 0.8962], ["Te", "4i", 0.3392, 0, 0.4459]]}}, "values": {"formation_energy_eV_per_atom": -0.315, "energy_above_hull_meV_per_atom": 55, "cohesive_energy_eV_per_atom": 3.36, "band_gap_eV": 0.0, "states_at_fermi_level_per_eV_per_atom": 0.4, "unenhanced_sommerfeld_coefficient_mJ_per_K2_per_mol_of_atoms": 0.94, "density_g_per_cm3": 7.15, "volume_Å3_per_atom": 26.67, "magnetic_order": "ferromagnetic", "kind_of_order_is_decided_in_this_method": false, "net_moment_μB_per_formula_unit": 3.42, "formation_energy_with_spin_orbit_eV_per_atom": -0.317, "band_gap_with_spin_orbit_eV": 0.0, "states_at_fermi_level_with_spin_orbit_per_eV_per_atom": 0.43, "dimensions_of_bonding": 2, "is_polar": false, "nearest_neighbours_Å": {"Pd–Te": 2.67, "Mn–Te": 2.7}, "neighbours": {"Mn": "6 Te (2 at 2.70 and 4 at 2.72 Å) [MnTe₆ octahedron, angles 86 to 94°]", "Pd": "6 Te (1 at 2.67, 3 at 2.69 and 2 at 2.70 Å) [PdTe₆ octahedron, angles 85 to 96°]", "Te1": "2 Pd at 2.70 Å and 1 Mn at 2.70 Å", "Te2": "1 Pd at 2.69 Å and 2 Mn at 2.72 Å", "Te3": "3 Pd (1 at 2.67 and 2 at 2.69 Å)"}, "shortest_distances_of_other_pairs_Å": {"Mn–Pd": 3.91, "Pd–Pd": 3.94, "Mn–Mn": 3.98}, "lowest_mixture_of_other_formulas": [{"formula": "PdTe2", "space_group": "P-3m1", "share_of_atoms": 0.667, "formation_energy_eV_per_atom": -0.349, "structure_is_from": "the Materials Project"}, {"formula": "MnTe2", "space_group": "P-3m1", "share_of_atoms": 0.333, "formation_energy_eV_per_atom": -0.41, "structure_is_by_analogy": true}], "energy_above_that_mixture_meV_per_atom": 55}, "notes_on_the_results": {"notes": ["In a separate calculation of its elastic constants at 0 K, a strain lowered the structure's energy, so it came out mechanically unstable. These values are for it undistorted.", "Through its 6 Te, Mn shares edges with 2 Mn and 4 Pd. Through its 6 Te, Pd shares edges with 2 Mn and 4 Pd.", "The strongest bonds, judged by their lengths, form layers, and the shortest contact between those is Te–Te at 3.58 Å.", "The formation energy is relative to antiferromagnetic δ-Mn (lower in r²SCAN+rVV10 than its usual form), fcc Pd (ferromagnetic in r²SCAN+rVV10, unlike the real metal; the moments lower that metal by about 10 meV per Pd atom) and trigonal Te.", "The MnTe₂ in the mixture lies 5 meV per atom below a measured form, which is in space group Pa-3 (COD 1011352).", "The magnetic order is undecided, since the lowest states are too close to rank with confidence."]}, "run_times": {"relaxation_and_ground_state": ["The learned potential PET-OMat, first guess at the structure, which DFT may not use (9 atoms): 10 s on 4 vCPUs (AMD EPYC).", "r²SCAN+rVV10 single point (9 atoms, 40 k-points, spin-polarised): 17 s on 4 vCPUs (AMD EPYC).", "r²SCAN+rVV10 single point, 15 runs (spin-polarised, light settings): from 8 s (9 atoms, 144 k-points) to 38 s (36 atoms, 45 k-points) on 16 vCPUs (AMD EPYC), summing to 4.4 min.", "r²SCAN+rVV10 relaxation, 7 runs (spin-polarised): from 37 s (9 atoms, 200 k-points, 9 steps) to 3.5 min (36 atoms, 150 k-points, 4 steps) on 16 vCPUs (AMD EPYC), summing to 11 min.", "r²SCAN+rVV10 single point with band energies (9 atoms, 600 k-points, bands at 282 k-points, spin-polarised): 44 s on 16 vCPUs (AMD EPYC).", "r²SCAN+rVV10 single point with density of states (9 atoms, 108 k-points, 864-point k-mesh for the density of states, spin-polarised): 25 s on 16 vCPUs (AMD EPYC).", "r²SCAN+rVV10+SOC single point with density of states (9 atoms, 108 k-points, 864-point k-mesh for the density of states): 83 s on 16 vCPUs (AMD EPYC).", "Together these used 4.9 vCPU-hours."]}}